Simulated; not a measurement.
{"material": "amorphous Si₉₄Ca₆ oxynitride with 80% N", "family": "silicate glasses and oxynitrides", "design": {"base": "Si", "second": "Ca", "second_percent": 6, "third": null, "third_percent": 0, "fourth": null, "fourth_percent": 0, "nitrogen": 80}, "nominal_atomic_percent": {"Ca": 2.51, "N": 46.47, "O": 11.62, "Si": 39.4}, "method": "One cell of this glass, which learned potentials quenched from the melt and DFT then relaxed. One cell's values scatter about the glass's. Springs kept the hot anions from pairing. So fast a quench leaves more disorder than a real glass has, and the composition may really crystallise or unmix. VASP then calculated the cells in r²SCAN+rVV10 at one k-point, without spin. A learned potential proposes how the ions follow a strain or a field, and directions in which it slides are pinned. That can leave one cell's modulus a fifth too high. The moduli are Voigt's averages, an upper bound. Neighbours are counted within 1.32 times the cation's usual distance to its three nearest anions, and their means are over the cations. The mean bond length averages each kind of bond's median. The formation energy is from the elements' crystals and molecules, with no correction. The electrons' responses are plain r²SCAN's. The spectrum is of independent electrons on a finer mesh, with the empty bands raised by HSE06's shift. Tauc's line is fitted where α is 30,000 to 200,000 per cm, and no gap is given where it ends well below the cells' lowest transitions. The index is at 633 nm, from ε∞ in a finite field, with that spectrum's dispersion.", "check_against_measurements": {"summary": "Against measurements on dense films and bulk glasses of oxides and oxynitrides, this method's mean error, and its root-mean-square error in a change, were: density 1% low and 5% (45 cases); Young's modulus 18% low and 21% (29 cases); index 1% high and 3% (34 cases); dielectric constant κ 3% low and 37% (76 cases); Tauc gap 13% low and 23% (31 cases, and 1 with no value). Over amorphous materials of all sorts, they were 1% high and 2% for 50 bond lengths, and 1% high and 13% for 53 coordination numbers. No formation energy or thermal conductivity was compared.", "properties": {"density": {"bar": "met", "least_change_taken_as_resolved": "12%"}, "Young's modulus": {"bar": "missed, with an error in a change of 21% (23% among films), against a bar of 11% and 64% for predicting no change", "least_change_taken_as_resolved": "26%"}, "refractive index": {"bar": "missed, with an error in a change of 4.1% among films, against a bar of 3.5% and 19% for predicting no change", "least_change_taken_as_resolved": "7%"}, "dielectric constant κ": {"bar": "missed, with an error in a change of 37% (45% among films), against a bar of 15% and 90% for predicting no change", "least_change_taken_as_resolved": "45%"}, "Tauc gap": {"bar": "missed, with an error in a change of 23%, against a bar of 9% and 39% for predicting no change", "least_change_taken_as_resolved": "26%"}, "mean bond length": {"bar": "missed, with an error in a change of 2.7% among films, against a bar of 2% and 22% for predicting no change", "least_change_taken_as_resolved": "4%"}, "mean coordination number": {"bar": "missed, with an error in a change of 13% (15% among films), against a bar of 10% and 69% for predicting no change", "least_change_taken_as_resolved": "17%"}}}, "atoms_in_the_cell": {"Ca": 2, "N": 46, "O": 11, "Si": 39}, "density_g_per_cm3": 2.906, "youngs_modulus_gpa": 213.201, "mean_coordination": 4.122, "mean_bond_length_angstrom": 1.784, "formation_energy_ev_per_atom": -1.376, "static_dielectric_constant": 7.813, "refractive_index": 1.93, "tauc_gap_ev": 4.893, "bulk_modulus_gpa": 140.1, "shear_modulus_gpa": 85.529, "electronic_dielectric_constant": 3.629, "hse06_gap_between_levels_at_gamma_ev": 4.578, "failures": [], "structure_from_the_learned_potential": {"cubic_cell_side_angstrom": 10.46, "positions_angstrom": {"Ca": [[3.868, 6.328, 0.837], [9.248, 0.926, 6.667]], "N": [[3.858, 4.221, 8.056], [5.802, 7.714, 1.007], [7.058, 2.446, 0.586], [3.324, 10.208, 9.225], [10.24, 5.117, 4.755], [9.189, 3.74, 7.121], [0.412, 4.212, 2.151], [7.033, 8.762, 6.29], [2.279, 3.761, 5.7], [4.362, 8.293, 7.518], [5.134, 4.386, 1.004], [2.81, 7.227, 9.549], [5.719, 0.283, 7.925], [2.195, 4.475, 10.277], [6.141, 5.831, 3.318], [9.552, 9.097, 7.485], [5.655, 2.699, 6.195], [2.545, 1.027, 4.273], [4.522, 2.211, 9.86], [10.018, 6.978, 2.405], [8.809, 1.992, 2.646], [7.966, 3.792, 4.738], [1.952, 6.228, 3.564], [7.188, 0.898, 5.27], [2.508, 0.929, 6.705], [0.358, 6.086, 0.07], [3.072, 6.065, 6.076], [7.003, 8.196, 8.709], [8.991, 0.283, 0.516], [6.281, 10.268, 10.392], [9.348, 4.44, 9.487], [6.545, 3.793, 8.722], [4.16, 4.686, 3.963], [8.49, 1.664, 8.944], [1.522, 8.723, 7.678], [1.349, 8.976, 3.045], [0.508, 0.948, 2.477], [2.812, 8.689, 5.187], [10.297, 7.828, 5.075], [0.544, 0.418, 8.903], [0.11, 2.555, 0.404], [6.127, 2.898, 3.187], [1.133, 5.368, 7.928], [0.093, 2.294, 5.242], [4.939, 10.367, 5.392], [9.006, 6.472, 7.149]], "O": [[6.426, 8.894, 3.505], [3.98, 7.772, 2.811], [0.166, 8.576, 10.253], [8.085, 4.528, 2.183], [8.352, 7.852, 0.464], [9.132, 9.506, 3.052], [5.818, 5.214, 6.309], [5.046, 7.3, 5.103], [2.082, 2.342, 8.805], [8.128, 6.525, 4.491], [0.44, 10.198, 5.265]], "Si": [[9.864, 5.111, 7.976], [2.522, 4.786, 7.08], [2.158, 0.789, 8.391], [7.732, 5.181, 3.652], [10.429, 2.558, 2.129], [5.261, 5.712, 4.864], [6.883, 8.448, 10.433], [9.959, 1.314, 9.917], [7.529, 2.942, 2.123], [0.327, 4.297, 0.27], [1.708, 5.985, 9.49], [8.283, 3.373, 8.617], [0.391, 5.595, 3.13], [6.749, 2.588, 4.785], [5.668, 7.72, 2.643], [5.926, 9.007, 7.619], [9.572, 3.635, 5.422], [9.427, 6.447, 5.477], [3.254, 10.415, 5.438], [5.796, 3.326, 10.312], [3.787, 7.598, 6.1], [3.191, 3.326, 9.42], [1.24, 0.127, 3.716], [8.197, 8.02, 7.439], [9.889, 7.346, 0.663], [6.489, 9.701, 4.918], [2.541, 7.905, 3.63], [4.892, 0.528, 9.464], [1.755, 2.116, 5.515], [9.344, 0.412, 2.181], [7.553, 0.963, 10.323], [3.037, 8.563, 8.6], [5.464, 3.988, 7.364], [10.233, 8.332, 3.409], [2.694, 5.092, 4.672], [5.227, 4.288, 2.664], [0.465, 8.879, 6.272], [0.244, 9.206, 8.78], [5.751, 1.037, 6.418]]}}, "structure_relaxed_by_dft": {"cubic_cell_side_angstrom": 10.448, "positions_angstrom": {"Ca": [[3.864, 6.325, 0.85], [9.249, 0.923, 6.656]], "N": [[3.858, 4.221, 8.048], [5.791, 7.685, 1.001], [7.039, 2.43, 0.585], [3.315, 10.199, 9.227], [10.229, 5.111, 4.755], [9.185, 3.73, 7.121], [0.406, 4.196, 2.153], [7.028, 8.758, 6.283], [2.289, 3.753, 5.69], [4.355, 8.287, 7.516], [5.119, 4.382, 1.0], [2.816, 7.213, 9.545], [5.702, 0.289, 7.921], [2.194, 4.467, 10.27], [6.134, 5.847, 3.302], [9.548, 9.083, 7.46], [5.655, 2.702, 6.197], [2.544, 1.029, 4.263], [4.513, 2.216, 9.85], [9.999, 6.963, 2.4], [8.79, 1.978, 2.64], [7.95, 3.791, 4.735], [1.952, 6.218, 3.546], [7.164, 0.901, 5.249], [2.524, 0.925, 6.698], [0.352, 6.071, 0.067], [3.076, 6.057, 6.062], [7.0, 8.201, 8.704], [8.979, 0.273, 0.515], [6.262, 10.248, 10.391], [9.34, 4.42, 9.487], [6.538, 3.795, 8.715], [4.164, 4.694, 3.954], [8.473, 1.656, 8.933], [1.53, 8.716, 7.671], [1.34, 8.963, 3.032], [0.508, 0.942, 2.462], [2.786, 8.671, 5.183], [10.288, 7.816, 5.07], [0.549, 0.419, 8.89], [0.108, 2.551, 0.397], [6.113, 2.902, 3.179], [1.135, 5.365, 7.92], [0.099, 2.294, 5.238], [4.931, 10.339, 5.389], [8.988, 6.462, 7.146]], "O": [[6.427, 8.892, 3.486], [3.985, 7.758, 2.818], [0.164, 8.554, 10.227], [8.062, 4.52, 2.177], [8.345, 7.845, 0.47], [9.113, 9.493, 3.064], [5.827, 5.219, 6.303], [5.048, 7.311, 5.105], [2.077, 2.348, 8.788], [8.117, 6.518, 4.495], [0.438, 10.194, 5.252]], "Si": [[9.853, 5.111, 7.981], [2.52, 4.782, 7.072], [2.163, 0.791, 8.379], [7.721, 5.177, 3.65], [10.41, 2.546, 2.118], [5.257, 5.723, 4.863], [6.873, 8.439, 10.429], [9.946, 1.309, 9.901], [7.515, 2.93, 2.117], [0.326, 4.285, 0.272], [1.71, 5.976, 9.486], [8.269, 3.368, 8.612], [0.389, 5.582, 3.129], [6.732, 2.586, 4.776], [5.677, 7.694, 2.642], [5.917, 9.004, 7.611], [9.557, 3.632, 5.419], [9.418, 6.439, 5.479], [3.25, 10.397, 5.422], [5.792, 3.329, 10.299], [3.779, 7.596, 6.098], [3.187, 3.327, 9.412], [1.239, 0.128, 3.7], [8.184, 8.018, 7.429], [9.876, 7.331, 0.662], [6.484, 9.69, 4.909], [2.532, 7.891, 3.61], [4.878, 0.533, 9.466], [1.764, 2.109, 5.507], [9.332, 0.403, 2.181], [7.541, 0.95, 10.311], [3.035, 8.556, 8.605], [5.46, 3.993, 7.359], [10.215, 8.314, 3.405], [2.695, 5.084, 4.657], [5.219, 4.289, 2.658], [0.492, 8.863, 6.254], [0.241, 9.195, 8.757], [5.729, 1.037, 6.413]]}}, "run_times": ["melt and quench on the learned potential PET-MAD-S 1.6 (with VASP's single points, to correct its pressure), 6 runs (98 to 103 atoms): 4,999 to 7,793 s each on 4 vCPUs (AMD EPYC).", "r²SCAN+rVV10 relaxation in VASP, 6 runs (98 to 103 atoms): 241 to 772 s each on 16 vCPUs (AMD EPYC).", "r²SCAN response to a field in VASP, 4 runs (98 to 100 atoms): 613 to 968 s each on 16 vCPUs (AMD EPYC, Intel Xeon).", "r²SCAN+rVV10 force constants in VASP, 4 runs (98 to 100 atoms): 445 to 828 s each on 16 vCPUs (AMD EPYC).", "r²SCAN+rVV10 elastic constants in VASP, 6 runs (98 to 103 atoms): 510 to 943 s each on 16 vCPUs (AMD EPYC, Intel Xeon).", "HSE06 levels in VASP, 4 runs (98 to 100 atoms): 63 to 172 s each on 16 vCPUs (AMD EPYC).", "r²SCAN optical spectrum in VASP, 4 runs (98 to 100 atoms): 349 to 808 s each on 16 vCPUs (AMD EPYC)."]}